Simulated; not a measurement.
{"formula": "ZnInPS", "space_group": "R3m", "property": "point defect", "of": {"defect": "Sn on In's site"}, "method": {"name": "DD-RSH-CAM supercell at one k-point, with the atoms held where r²SCAN left them after a search in PBEsol, and corrected for its size", "program": "VASP 6.6.1, with our DFT code for the band gap and the permittivities, and pydefect 0.10.1 for the correction", "known_error": "Seventeen donors' levels were 0.19 eV from measured ones on average, but the six deeper than 0.1 eV were 0.4 off and the worst 1.7."}, "notes": ["Charges from +1 to −1 were calculated, in a supercell of 48 atoms whose images lie 10.6 Å apart. There, at one mean-value k-point, away from Γ, VASP relaxed eleven defect structures with PBEsol, and then, with r²SCAN, the best at each charge that the defect held. A relaxation stops, often at its first step in the second functional, once it is predicted to gain under 4 meV more in the first or 8 meV in the second, and that gain is counted. One that runs out of steps may have up to 50 meV left. The size correction (after Kumagai and Oba) uses a static permittivity of 10.3 to 11.5 by axis.", "VASP then ran DD-RSH-CAM on four of the defect's structures and on the perfect cell, with the atoms held. Those are the states that were stable in r²SCAN or might become so, and the hybrid hasn't tested any other charge. The valence-band top is the perfect cell's highest level, moved by r²SCAN's step from its k-point to the true top, and the gap of 2.0 eV is DD-RSH-CAM's by our DFT code. DD-RSH-CAM's share of exact exchange falls from 100% at short range to 14% at long range, which is the inverse of the crystal's electronic permittivity, and is half way between at 0.4 Å.", "Only the nearest neighbours are listed, so longer bonds may be left out.", "A shallow level's depth isn't the hybrid's own, since the model takes its mass and permittivity from the study in r²SCAN.", "The remaining notes are on the crystal's structure and ground state.", "The gap in r²SCAN is typically 20 to 30% too narrow, by our tests."], "values": {"host_band_gap_eV": 1.95, "stable_charges": [1, 0], "further_charges_may_be_stable": true, "transition_levels": [{"charges": "+1/0", "above_valence_band_eV": 1.94, "below_conduction_band_eV": 0.02, "kind": "shallow donor"}]}, "structure": {"cell": {"a": 4.033, "c": 19.538}, "sites": [["Zn", "3a", 0, 0, 0], ["In", "3a", 0, 0, 0.4977], ["P", "3a", 0, 0, 0.1196], ["S", "3a", 0, 0, 0.6279]], "relaxed_in": "r²SCAN", "starting_structure": "a calculated one from the Alexandria database"}, "ground_state": {"method": "r²SCAN", "program": "our DFT code", "energy_above_hull_meV_per_atom": 67, "magnetic_order": "none"}, "notes_on_the_results": {"notes": ["As the Fermi level rises through the gap, the defect's charge goes from +1 to 0. (+1/0) is shallow: no deeper state of its electron was found, and a hydrogen-like model with a calculated band mass of 0.17 free-electron masses binds it by roughly 0.018 eV. No negative state was found to be stable in the gap (but no starting structure put a second electron into the first one's distortion).", "Counting from the valence-band top, the study from r²SCAN's energies, in HSE06's gap of 1.7 eV, has (+1/0) at 1.67 eV. That puts (+1/0) 0.02 eV below HSE06's conduction-band bottom. That study's energy at a charge of 0 isn't plain r²SCAN's, whose self-interaction tends to spread a carrier. The trapped electron's energy is taken from its orbital, as calculated in the same structure without that carrier. Not all of that study's levels are settled.", "At a charge of +1, it has 3 P at 2.47 Å and 1 S at 2.51 Å, where In had 3 P at 2.49 Å and 1 S at 2.54 Å."]}, "run_times": {"this_property": ["Our DFT code, r²SCAN DFPT permittivity and Born charges with their ground state (4 atoms, 256 k-points, 864-point k-mesh for the density and further k-points of its own for the field's response): 45 s on 4 vCPUs (AMD EPYC).", "Our DFT code, RPA@r²SCAN dielectric matrix at one q-point with its ground state (4 atoms, 4 k-points, 824 empty bands, 150 eV screening cutoff): 15 s on 4 vCPUs (Intel Xeon).", "Our DFT code, DD-RSH-CAM single point (4 atoms, 196 k-points): 28 s on 16 vCPUs (Intel Xeon).", "Our DFT code, r²SCAN single point (4 atoms, 108 k-points): 3 s on 4 vCPUs (AMD EPYC).", "Our DFT code, HSE06 single point (4 atoms, 196 k-points): 11 s on 16 vCPUs (AMD EPYC).", "Our DFT code, r²SCAN single point with band energies (4 atoms, 196 k-points, bands at 4 k-points): 3 s on 4 vCPUs (AMD EPYC).", "Our DFT code, r²SCAN DFPT Γ-point phonons, permittivity and Born charges with their ground state (4 atoms, 256 k-points, 864-point k-mesh for the density and further k-points of its own for the field's response): 21 s on 16 vCPUs (AMD EPYC).", "pydefect, finite-size charge corrections, 17 runs: 2 to 4 s each on 4 vCPUs (AMD EPYC), summing to 45 s.", "Its runs, timed or not, include those on the perfect crystal, and the semilocal search for the defect's structures."]}}